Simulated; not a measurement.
{"formula": "AcMnO2S", "space_group": "Cmcm", "property": "relaxed structure and formation energy", "method": {"name": "r²SCAN", "program": "dft", "known_error": "On oxides and halides in our tests, it missed measured formation enthalpies by 0.07 eV per atom and volumes by 1% on average."}, "notes": ["A learned potential took the relaxation's first steps, and DFT finished it. No distortion of lower symmetry was looked for, except any that an order of spins or orbitals brings, so the crystal may be unstable against one.", "The values with spin–orbit coupling rest on a further run, with no atom moved and the spins started along c. All the others leave it out.", "The hull is built from a list of measured and predicted phases of these elements, in the same method. Most of those were relaxed by a learned potential and then loosely by DFT, which in a few left the potential's cell as it was.", "In our tests the cohesive energies of 22 transition metals missed by 0.4 eV per atom on average, and a compound carries its elements' errors in proportion.", "Our list of phases has no other structure of this formula, so none was compared.", "Actinium has no stable isotope, so this crystal is radioactive.", "Its gap is called direct or indirect in the zone of the magnetic cell, which is twice as large as the crystal's primitive cell and folds its bands.", "r²SCAN can choose the wrong magnetic order, or give one to a crystal that really has none."], "caution": "Some of these results are doubtful; see the notes after them.", "values": {"formation_energy_eV_per_atom": -2.59, "energy_above_hull_meV_per_atom": 11, "cohesive_energy_eV_per_atom": 5.67, "band_gap_eV": 2.11, "gap_is_direct": false, "least_direct_gap_eV": 2.15, "density_g_per_cm3": 6.25, "volume_Å3_per_atom": 18.39, "magnetic_order": "antiferromagnetic", "kind_of_order_is_decided_in_this_method": true, "net_moment_μB_per_formula_unit": 0.0, "formation_energy_with_spin_orbit_eV_per_atom": -2.587, "band_gap_with_spin_orbit_eV": 2.1, "dimensions_of_bonding": 3, "is_polar": false, "nearest_neighbours_Å": {"Mn–O": 1.89, "Ac–O": 2.63, "Mn–S": 2.72}, "neighbours": {"Mn": "4 O at 1.89 Å, 2 Mn at 2.70 Å and 1 S at 2.72 Å", "Ac": "4 O at 2.63 Å and 4 S (2 at 3.07 and 2 at 3.10 Å)", "O": "2 Mn at 1.89 Å (91° apart) and 2 Ac at 2.63 Å", "S": "1 Mn at 2.72 Å and 4 Ac (2 at 3.07 and 2 at 3.10 Å)"}, "shortest_distances_of_other_pairs_Å": {"Mn–Ac": 3.29}, "lowest_mixture_of_other_formulas": [{"formula": "AcMnO3", "space_group": "R-3c", "share_of_atoms": 0.333, "formation_energy_eV_per_atom": -3.02, "structure_is_by_analogy": true}, {"formula": "MnS", "space_group": "F-43m", "share_of_atoms": 0.267, "formation_energy_eV_per_atom": -1.12, "structure_is_from": "the Materials Project"}, {"formula": "Ac2O2S", "space_group": "P-3m1", "share_of_atoms": 0.25, "formation_energy_eV_per_atom": -3.413, "structure_is_by_analogy": true}, {"formula": "Ac2O2(SO4)", "space_group": "C2/c", "share_of_atoms": 0.15, "formation_energy_eV_per_atom": -2.953, "structure_is_by_analogy": true}], "energy_above_that_mixture_meV_per_atom": 11}, "structure": {"cell": {"a": 5.739, "b": 11.878, "c": 5.395}, "sites": [["Mn", "4c", 0, 0.003, 0.25], ["Ac", "4c", 0, 0.6388, 0.25], ["O", "8e", 0.2304, 0, 0], ["S", "4c", 0, 0.2317, 0.25]], "relaxed_in": "r²SCAN", "before_relaxation": {"source": "a calculated one from the Alexandria database", "space_group": "Cmcm", "cell": {"a": 5.739, "b": 11.978, "c": 5.498}, "sites": [["Mn", "4c", 0, 0.0009, 0.25], ["Ac", "4c", 0, 0.639, 0.25], ["O", "8e", 0.2349, 0, 0], ["S", "4c", 0, 0.2331, 0.25]]}}, "notes_on_the_results": {"notes": ["Through its 4 O and 1 S, Mn shares faces with 2 Ac, edges with 2 Mn, and corners with 6 Ac. Through its 4 O and 4 S, Ac shares faces with 2 Mn, edges with 6 Ac, and corners with 6 Mn and 4 Ac.", "The formation energy is relative to antiferromagnetic δ-Mn (lower in r²SCAN than its usual form), fcc Ac, O₂ molecules and orthorhombic S₈.", "The MnS in the mixture lies 45 meV per atom below its usual form, which is in space group Fm-3m (COD 9008675).", "Without a U, the gap in r²SCAN of a compound with moments on an open d shell can be several times too narrow."]}, "run_times": {"relaxation_and_ground_state": ["The learned potential PET-OMat, first guess at the structure, which DFT may not use (10 atoms): 8 s on 4 vCPUs (AMD EPYC).", "r²SCAN single point, 11 runs (spin-polarised): from 24 s (10 atoms, 48 k-points, light settings) to 86 s (10 atoms, 200 k-points) on 4 vCPUs (Intel Xeon), summing to 11 min.", "r²SCAN single point, 2 runs (20 atoms, spin-polarised): 10 s (24 k-points, light settings) and 47 s (120 k-points) on 16 vCPUs (Intel Xeon).", "r²SCAN relaxation (10 atoms, 48 k-points, spin-polarised, 7 steps): 3.0 min on 4 vCPUs (Intel Xeon).", "r²SCAN relaxation (20 atoms, 32 k-points, spin-polarised, 6 steps): 68 s on 16 vCPUs (Intel Xeon).", "r²SCAN single point with band energies, 5 runs (20 atoms, spin-polarised): from 35 s (18 k-points, bands at 16 k-points) to 2.0 min (120 k-points, bands at 72 k-points) on 16 vCPUs (Intel Xeon), summing to 7.0 min.", "r²SCAN+SOC single point with band energies (20 atoms, 18 k-points, bands at 16 k-points): 3.3 min on 16 vCPUs (Intel Xeon).", "Together these used 4.2 vCPU-hours."]}}